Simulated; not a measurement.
{"step": "H2O* → OH* + H*", "covered_by": "dmpd*, 2 in the cell, or 1.2 a nm²", "abbreviations": {"dmpd": "2,4-dimethylpentadienyl, C7H11"}, "face": "Ru(10-15)", "about": "Part of a network of reactions for the thermal atomic layer deposition of Ru on itself. The slab was cut from the crystal at rev-vdW-DF2's lattice (a = 2.711, c = 4.276 Å), and is 7.2 Å thick, with its lowest 50% of atoms held. It has narrow (0001) terraces, between steps of both close-packed sorts. In rev-vdW-DF2's tests of this slab with Cl, CO and an adatom, a finer k-mesh than the energies' moved an energy of adsorption by up to 0.01 eV (0.6%), a wider cell (where the site was the same) by 0.01 eV (0.6%), and more held layers by 0.13 eV (7.0%), where the percentages are of those energies' mean size.", "method": "Plane-wave PAW DFT in our DFT code. rev-vdW-DF2 made the structures and vibrations, from starts that learned potentials proposed, and r²SCAN+rVV10, optB88-vdW and RPBE are single points on those structures. optB88-vdW is close kin to rev-vdW-DF2, so their agreement shows little. RPBE has no dispersion, so it binds large fragments too weakly, to the slab and to each other. A star marks what is adsorbed. Energies are electronic, with no zero-point energy unless they say so. PET-MAD ran with D3 dispersion. The slab is Ru100, with its lowest 50 atoms held, in a cell of 1.69 nm² by 25 Å, with a dipole correction. Its k-mesh is 2×2 shifted for structures and 2×2 shifted for energies, which are extrapolated from a Gaussian smearing of 0.2 eV. Each energy had a search for lower electronic states. rev-vdW-DF2's also tested for a magnet, and the other methods have spin only where it found one. In a bond or a structure the slab's atoms are marked (s) and the layer's (l), and z is from the slab's highest atom under the layer alone. Atoms count as bonded within 1.22 times the sum of their covalent radii plus 0.1 Å, and hollows of different stacking aren't told apart. Wavenumbers are with the slab held still, so by the reduced mass the stretch of a bond to one of its atoms is too low, by up to about half where that atom is much the lighter. The layer is held still too, so the stretch of a heavy atom's bond to one of its light atoms can be several times too low. The layer's copies are spectators, and whatever the equation names is added to them. Every structure has that same count, which stay whole on the slab but are arranged anew, and its energy is taken against the layer alone, as its own search arranged it, which needn't be the lowest way. What is added can squeeze the spectators into the rest of a small cell, which can cost more than on a wide face at this coverage. Only a metal atom that is added, bare or in a complex, may bond to spectators, and not if one of its ligands is their like. Any other bond to one counts as another species, and so as another step. Whether such a layer would form, or last at a process's temperature, isn't tested here. Each reactant and product is at its lowest found, in a cell of its own with the whole layer.", "the_layer_alone_in_rev-vdW-DF2": {"copies_by_their_bonds": {"C to 1 Ru (×3); C to 2 Ru (×2)": 1, "C to 1 Ru (×2); C to 2 Ru (×3)": 1}}, "search": "The learned potential PET-MAD began 18 scans and 40 guesses with the bonds half made, tried tops in 64 further arrangements of the spectators, and refined the lowest. DFT tried 3 of its lowest paths, and a lower one may exist. Moves between sites, of the spectators too, are taken to be faster than the step.", "known_errors": ["Against 15 barriers of small molecules on Ru, Rh, Ir and NiAl, derived from measurements (three are those of functionals that match molecular beams, one of them RPBE), the mean absolute error was 0.41 eV (46% of the mean size) in rev-vdW-DF2, 0.50 (55%) in r²SCAN+rVV10, 0.35 (39%) in optB88-vdW and 0.16 (18%) in RPBE. On average rev-vdW-DF2 put the 7 from the gas 0.56 eV (77%) too low, the 5 splittings on the surface 0.29 eV (31%) too low and the 3 recombinations 0.28 eV (22%) too high. In rev-vdW-DF2, 29 differences between them of over 0.2 eV (0.87 on average) were 58% off, and 86% had the right sign. So rev-vdW-DF2 missed our pass mark (0.2 eV and 25%, with differences under 50% off and 85% right in sign). RPBE met it. Trends between faces are barely tested. No measured case had a halogen, a precursor or a large ligand, or was on Mo or a silicide.", "That check is of clean faces. Among spectators only two values were checked, water's binding among O on Ru and CO's barrier to burning among O on Rh (with 0.44 of a layer, against the measured 0.5), and the mean absolute error was 0.18 eV (20% of the mean size) in rev-vdW-DF2, 0.33 (37%) in r²SCAN+rVV10, 0.18 (21%) in optB88-vdW and 0.27 (30%) in RPBE. These are too few for a pass.", "A lower arrangement may exist. A fragment that is no step's reactant has seldom had such a start.", "Of 161 random states and tops on covered faces, a search twice as long from another seed found one lower by over 0.1 eV for 29 (18%), by 1.12 eV at most, and only a higher one for 25. It found one for 1 of the 2 that had none.", "In 14 random cases with no spin in the narrower cells, VASP's r²SCAN+rVV10 gave the saddles' heights over their two ends within 0.008 eV of this program's on average (1.0% of their mean size), and 0.04 eV at worst."], "outcome": "The top is a saddle that was converged on DFT's forces, with a negative curvature along its mode. DFT relaxations from its two sides gave the structures before and after it. Those could stop at 0.05 eV/Å, so either may be a shelf and no true minimum.", "top_above_the_reactants_eV": {"covered": {"rev-vdW-DF2": 0.58, "r²SCAN+rVV10": 0.62, "optB88-vdW": 0.62, "RPBE": 0.78, "range": "0.20 eV, 31% of their mean size (0.04 eV without RPBE)"}, "clean": {"rev-vdW-DF2": 0.5, "r²SCAN+rVV10": 0.54, "optB88-vdW": 0.55, "RPBE": 0.69}}, "top_above_the_free_molecule_eV": {"covered": {"rev-vdW-DF2": -0.23, "r²SCAN+rVV10": -0.35, "optB88-vdW": -0.19, "RPBE": 0.38, "range": "0.73 eV, 254% of their mean size (0.16 eV without RPBE)", "signs": "differ, but only by RPBE's"}, "clean": {"rev-vdW-DF2": -0.34, "r²SCAN+rVV10": -0.46, "optB88-vdW": -0.28, "RPBE": 0.29}}, "top_above_the_products_eV": {"covered": {"rev-vdW-DF2": 1.34, "r²SCAN+rVV10": 1.44, "optB88-vdW": 1.42, "RPBE": 1.51, "range": "0.17 eV, 12% of their mean size (0.10 eV without RPBE)"}, "clean": {"rev-vdW-DF2": 1.33, "r²SCAN+rVV10": 1.45, "optB88-vdW": 1.39, "RPBE": 1.46}}, "reaction_energy_eV": {"covered": {"rev-vdW-DF2": -0.76, "r²SCAN+rVV10": -0.82, "optB88-vdW": -0.8, "RPBE": -0.73, "range": "0.09 eV, 12% of their mean size (0.06 eV without RPBE)", "signs": "agree"}, "clean": {"rev-vdW-DF2": -0.83, "r²SCAN+rVV10": -0.91, "optB88-vdW": -0.84, "RPBE": -0.77}}, "rise_of_the_top_from_the_clean_face_eV": {"rev-vdW-DF2": 0.11, "r²SCAN+rVV10": 0.11, "optB88-vdW": 0.09, "RPBE": 0.09, "range": "0.02 eV, of values near zero (0.02 eV without RPBE)", "signs": "agree"}, "rates": {"about": "By transition-state theory, at kT/h over the highest in free energy of the top and the two sides, with no tunnelling, diffusion or count of equivalent paths. Where two fragments meet, a constant is per site, and is to be multiplied by both coverages. The adsorbate's atoms vibrate harmonically on a rigid slab, with imaginary modes and those under 50 cm⁻¹ raised to that, which understates the entropy of what is loosely bound. They leave out the layer's own vibrations and the entropy of its arrangements.", "°C": [200, 300, 400], "forward": {"rev-vdW-DF2_zero_point_change_to_the_top_eV": -0.22, "rev-vdW-DF2_prefactor_over_the_top_at_300_°C_per_s": "1.8e+12", "log10_rate_constant_per_s": {"rev-vdW-DF2": [8.3, 9.0, 9.6], "r²SCAN+rVV10": [7.9, 8.7, 9.3], "optB88-vdW": [7.9, 8.7, 9.3], "RPBE": [6.2, 7.3, 8.1], "range": [2.1, 1.7, 1.5], "range_without_RPBE": [0.4, 0.3, 0.3]}}, "backward": {"rev-vdW-DF2_zero_point_change_to_the_top_eV": -0.1, "rev-vdW-DF2_prefactor_over_the_top_at_300_°C_per_s": "8.5e+12", "log10_rate_constant_per_s": {"rev-vdW-DF2": [-0.4, 2.0, 3.7], "r²SCAN+rVV10": [-1.4, 1.1, 3.0], "optB88-vdW": [-1.2, 1.3, 3.1], "RPBE": [-2.2, 0.5, 2.4], "range": [1.8, 1.5, 1.3], "range_without_RPBE": [1.0, 0.9, 0.7]}}, "from_the_gas": {"about": "Of an ideal gas that is trapped at every collision, and then either leaves or takes this step, on 15 sites a nm². It assumes a free way to where the path begins, which may be a ready hole in the layer, so the real chance may be orders of magnitude lower.", "collisions_per_site_and_s_at_10_Pa": [19000.0, 17000.0, 16000.0], "log10_chance_per_collision_if_the_way_in_is_free": {"rev-vdW-DF2": [0.0, -0.1, -0.3], "r²SCAN+rVV10": [0.0, 0.0, 0.0], "optB88-vdW": [-0.1, -0.3, -0.4], "RPBE": [-5.4, -4.9, -4.5], "range": [5.4, 4.9, 4.5], "range_without_RPBE": [0.1, 0.3, 0.4]}}}, "in_rev-vdW-DF2": {"apart": {"H2O*": "O to 1 Ru", "H*": "H to 2 Ru", "OH*": "O to 2 Ru"}, "along_the_path": {"before": {"eV_against_the_top_on_the_structures_mesh": -0.59, "parting_O1–H2_Å": 0.99, "bonded": "O to 1 Ru"}, "top": {"eV_against_the_top_on_the_structures_mesh": 0.0, "parting_O1–H2_Å": 1.32, "bonded": "O to 2 Ru"}, "after": {"eV_against_the_top_on_the_structures_mesh": -1.11, "parting_O1–H2_Å": 3.15, "bonded": "O to 2 Ru; H to 3 Ru"}}, "at_the_top": {"bonds_to_the_slab_Å": {"O1–Ru(s)": [2.21, 2.27]}, "own_bonds_Å": {"O1–H3": 0.98}, "bader_charge_e": -0.34, "bader_charges_e": {"O1": -1.09, "H2": 0.2, "H3": 0.55}, "work_function_eV": {"the_layer_alone": 4.01, "with_it": 3.86}, "wavenumbers_cm-1": "1298i 168 207 353 441 494 535 952 3531", "to_the_nearest_spectators_Å": ["O1–H(l) 2.84", "H3–H(l) 4.10"], "structure_Å": "O1 0.00 0.00 0.96; H2 -0.89 -0.47 0.10; H3 -0.26 -0.06 1.90; Ru(s) 0.63 1.79 -0.17; Ru(s) 1.90 -0.59 -0.14; H(l) 2.25 -1.25 2.16; H(l) -1.37 -3.98 2.36"}}, "notes": ["Some of the clean face's values are from a cell of another width."], "doubts": ["The barrier to getting through the layer from the gas has no estimate here, and may be what limits this step."], "run_times": ["a search for a fragment's layers with the learned potential PET-MAD (190 atoms): 2,740 s on 16 vCPUs (AMD EPYC).", "anneals by molecular dynamics, and relaxations with a learned potential, and not DFT (136 atoms): 121 s on one shared H100.", "relaxations with a learned potential, and not DFT (136 atoms): 2 s on one shared H100.", "rev-vdW-DF2 relaxation of a slab in our DFT code, 4 runs (136 atoms): 371 to 714 s each on 16 vCPUs (AMD EPYC).", "rev-vdW-DF2 single point on a slab in our DFT code, with a search for lower electronic states, 3 runs (136 to 139 atoms): 202 to 995 s each on 16 vCPUs (AMD EPYC, Intel Xeon).", "a search for a fragment's poses with the learned potential PET-MAD (103 atoms): 220 s on 16 vCPUs (Intel Xeon).", "a search for a step's saddles with the learned potential PET-MAD, 2 runs (103 to 139 atoms): 1,142 to 1,282 s each on 16 vCPUs (AMD EPYC).", "a search for a fragment's poses among spectators with the learned potential PET-MAD (139 atoms): 661 s on 16 vCPUs (Intel Xeon).", "rev-vdW-DF2 search for a saddle and its ends in our DFT code, with the learned potential PET-MAD choosing the steps (139 atoms): 1,767 s on 16 vCPUs (AMD EPYC).", "r²SCAN+rVV10 single point on a slab in our DFT code, with a search for lower electronic states, 2 runs (136 to 139 atoms): 344 to 408 s each on 16 vCPUs (AMD EPYC).", "optB88-vdW single point on a slab in our DFT code, with a search for lower electronic states, 2 runs (136 to 139 atoms): 75 to 88 s each on 16 vCPUs (AMD EPYC).", "RPBE single point on a slab in our DFT code, with a search for lower electronic states, 2 runs (136 to 139 atoms): 67 to 82 s each on 16 vCPUs (AMD EPYC).", "rev-vdW-DF2 force constants of an adsorbate by finite differences in our DFT code (139 atoms): 578 s on 16 vCPUs (AMD EPYC)."]}